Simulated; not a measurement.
{"series": "Ions by the loss of Cp from TiCpX, in the gas", "what_changes": "the ligand X", "about": "These values are gathered from the members' own records, and the series may have further members that aren't given here. A pair of members is compared in the methods that have both. The methods disagree on it if two put it in opposite orders, each by more than any stated margin, and it's otherwise too close to tell if one is within that margin. Signs are counted likewise. A percentage is null where the mean size is within the margin. Agreement between methods doesn't show that they're right.", "quantities": [{"quantity": "the threshold at 0 K of dissociative attachment, with the electron on what is lost, in eV", "methods_and_checks": ["A threshold is the least energy that an electron has to bring for the parts at rest, with no barrier or resonance calculated, and a negative one means that the step gives out energy. Single points in PySCF, in a triple-zeta basis with diffuse functions (quadruple zeta for CCSD(T)), on ωB97X-D3(BJ) structures, with a shared spin–orbit shift and, unless the value is vertical, zero-point energy. A member may never have been made. Each ion has the lowest form that any start reached. Other isomers weren't searched for, and may lie lower. Thresholds of attachment aren't checked against measurements."], "members": [{"member": "e⁻ + TiCp2 → TiCp + Cp⁻ (X = Cp)", "note": "The doublet of TiCp lies too close to its quartet to be sure of its spin.", "ωB97M-V": 3.09, "PBE0-D3(BJ)": 3.0, "r²SCAN-D4": 2.99, "B2GP-PLYP-D3(BJ)": 3.06}, {"member": "e⁻ + TiCpH → TiH + Cp⁻ (X = H)", "ωB97M-V": 2.59, "PBE0-D3(BJ)": 2.53, "r²SCAN-D4": 2.47, "B2GP-PLYP-D3(BJ)": 2.66, "CCSD(T)": 2.88}, {"member": "e⁻ + TiCpMe → TiMe + Cp⁻ (X = Me)", "ωB97M-V": 2.54, "PBE0-D3(BJ)": 2.48, "r²SCAN-D4": 2.41, "B2GP-PLYP-D3(BJ)": 2.61, "CCSD(T)": 2.84}, {"member": "e⁻ + TiCpF → TiF + Cp⁻ (X = F)", "ωB97M-V": 2.61, "PBE0-D3(BJ)": 2.6, "r²SCAN-D4": 2.6, "B2GP-PLYP-D3(BJ)": 2.69, "CCSD(T)": 2.89}, {"member": "e⁻ + TiCpCl → TiCl + Cp⁻ (X = Cl)", "ωB97M-V": 2.81, "PBE0-D3(BJ)": 2.79, "r²SCAN-D4": 2.75, "B2GP-PLYP-D3(BJ)": 2.88, "CCSD(T)": 3.07}, {"member": "e⁻ + TiCpBr → TiBr + Cp⁻ (X = Br)", "ωB97M-V": 2.84, "PBE0-D3(BJ)": 2.82, "r²SCAN-D4": 2.77, "B2GP-PLYP-D3(BJ)": 2.9, "CCSD(T)": 3.1}, {"member": "e⁻ + TiCp(NH2) → Ti(NH2) + Cp⁻ (X = NH2, amido)", "ωB97M-V": 2.61, "PBE0-D3(BJ)": 2.56, "r²SCAN-D4": 2.55, "B2GP-PLYP-D3(BJ)": 2.68, "CCSD(T)": 2.87}, {"member": "e⁻ + TiCp(NMe2) → Ti(NMe2) + Cp⁻ (X = NMe2, dimethylamido)", "note": "The doublet of Ti(NMe2) lies too close to its quartet to be sure of its spin.", "ωB97M-V": 2.59, "PBE0-D3(BJ)": 2.52, "r²SCAN-D4": 2.51, "B2GP-PLYP-D3(BJ)": 2.62, "CCSD(T)": 2.81}, {"member": "e⁻ + TiCp(OH) → Ti(OH) + Cp⁻ (X = OH, hydroxo)", "note": "The doublet of Ti(OH) lies too close to its quartet to be sure of its spin.", "ωB97M-V": 2.75, "PBE0-D3(BJ)": 2.71, "r²SCAN-D4": 2.7, "B2GP-PLYP-D3(BJ)": 2.83, "CCSD(T)": 3.04}, {"member": "e⁻ + TiCp(OMe) → Ti(OMe) + Cp⁻ (X = OMe, methoxo)", "note": "The methods disagree on the spin of Ti(OMe): the doublet is lower in ωB97M-V, by up to 0.06 eV. The relaxed Ti(OMe) is taken as the quartet in every method.", "ωB97M-V": 2.79, "PBE0-D3(BJ)": 2.77, "r²SCAN-D4": 2.77, "B2GP-PLYP-D3(BJ)": 2.9, "CCSD(T)": 3.09}], "agreement": {"margin": 0.05, "all methods": {"on_each_member's_sign": {"agree": 10, "disagree": 0}, "on_each_pair's_order": {"agree": 30, "disagree": 0, "too_close_to_tell": 15}}, "PBE0-D3(BJ) against ωB97M-V": {"on_each_member's_sign": {"agree": 10, "disagree": 0}, "on_each_pair's_order": {"agree": 33, "disagree": 0, "too_close_to_tell": 12}, "mean_difference": -0.044, "mean_absolute_difference_as_percent_of_the_mean_size": 1.6, "mean_absolute_difference_in_changes_between_members_as_percent_of_their_mean_size": 16.5}, "r²SCAN-D4 against ωB97M-V": {"on_each_member's_sign": {"agree": 10, "disagree": 0}, "on_each_pair's_order": {"agree": 32, "disagree": 0, "too_close_to_tell": 13}, "mean_difference": -0.07, "mean_absolute_difference_as_percent_of_the_mean_size": 2.6, "mean_absolute_difference_in_changes_between_members_as_percent_of_their_mean_size": 24.8}, "B2GP-PLYP-D3(BJ) against ωB97M-V": {"on_each_member's_sign": {"agree": 10, "disagree": 0}, "on_each_pair's_order": {"agree": 32, "disagree": 0, "too_close_to_tell": 13}, "mean_difference": 0.061, "mean_absolute_difference_as_percent_of_the_mean_size": 2.5, "mean_absolute_difference_in_changes_between_members_as_percent_of_their_mean_size": 20.2}, "CCSD(T) against ωB97M-V": {"on_each_member's_sign": {"agree": 9, "disagree": 0}, "on_each_pair's_order": {"agree": 21, "disagree": 0, "too_close_to_tell": 15}, "mean_difference": 0.273, "mean_absolute_difference_as_percent_of_the_mean_size": 10.2, "mean_absolute_difference_in_changes_between_members_as_percent_of_their_mean_size": 22.1}}}, {"quantity": "the threshold at 0 K of dissociative ionisation, in eV", "methods_and_checks": ["A threshold is the least energy that an electron has to bring for the parts at rest, with no barrier or resonance calculated, and a negative one means that the step gives out energy. Single points in PySCF, in a triple-zeta basis with diffuse functions (quadruple zeta for CCSD(T)), on ωB97X-D3(BJ) structures, with a shared spin–orbit shift and, unless the value is vertical, zero-point energy. A member may never have been made. Each ion has the lowest form that any start reached. Other isomers weren't searched for, and may lie lower. The check that follows covers only the members that are marked as within it. On 16 measured thresholds of dissociative ionisation (of halomethanes, three hydrides and three carbonyls), ωB97M-V is off by a mean of 0.25 eV (2.1%), which passes the limit of 3% that was set beforehand, as do its trends."], "members": [{"member": "e⁻ + TiCp2 → TiCp⁺ + Cp + 2 e⁻ (X = Cp)", "ωB97M-V": 10.28, "PBE0-D3(BJ)": 10.23, "r²SCAN-D4": 10.21, "B2GP-PLYP-D3(BJ)": 10.42}, {"member": "e⁻ + TiCpH → TiH⁺ + Cp + 2 e⁻ (X = H)", "note": "ωB97M-V is 0.39 eV from CCSD(T) for this value, so the main value is unsure.", "ωB97M-V": 10.87, "PBE0-D3(BJ)": 10.96, "r²SCAN-D4": 11.01, "B2GP-PLYP-D3(BJ)": 11.02, "CCSD(T)": 11.26}, {"member": "e⁻ + TiCpMe → TiMe⁺ + Cp + 2 e⁻ (X = Me)", "note": "ωB97M-V is 0.45 eV from CCSD(T) for this value, so the main value is unsure.", "ωB97M-V": 10.59, "PBE0-D3(BJ)": 10.65, "r²SCAN-D4": 10.69, "B2GP-PLYP-D3(BJ)": 10.76, "CCSD(T)": 11.04}, {"member": "e⁻ + TiCpF → TiF⁺ + Cp + 2 e⁻ (X = F)", "note": "ωB97M-V is 0.41 eV from CCSD(T) for this value, so the main value is unsure.", "ωB97M-V": 11.22, "PBE0-D3(BJ)": 11.34, "r²SCAN-D4": 11.42, "B2GP-PLYP-D3(BJ)": 11.42, "CCSD(T)": 11.62}, {"member": "e⁻ + TiCpCl → TiCl⁺ + Cp + 2 e⁻ (X = Cl)", "note": "ωB97M-V is 0.38 eV from CCSD(T) for this value, so the main value is unsure.", "ωB97M-V": 11.51, "PBE0-D3(BJ)": 11.58, "r²SCAN-D4": 11.62, "B2GP-PLYP-D3(BJ)": 11.67, "CCSD(T)": 11.89}, {"member": "e⁻ + TiCpBr → TiBr⁺ + Cp + 2 e⁻ (X = Br)", "note": "ωB97M-V is 0.37 eV from CCSD(T) for this value, so the main value is unsure. In r²SCAN-D4, TiBr⁺ slid away from the electronic state that it started in.", "ωB97M-V": 11.52, "PBE0-D3(BJ)": 11.58, "r²SCAN-D4": 11.49, "B2GP-PLYP-D3(BJ)": 11.67, "CCSD(T)": 11.9}, {"member": "e⁻ + TiCp(NH2) → Ti(NH2)⁺ + Cp + 2 e⁻ (X = NH2, amido)", "note": "ωB97M-V is 0.42 eV from CCSD(T) for this value, so the main value is unsure.", "ωB97M-V": 10.55, "PBE0-D3(BJ)": 10.6, "r²SCAN-D4": 10.64, "B2GP-PLYP-D3(BJ)": 10.73, "CCSD(T)": 10.97}, {"member": "e⁻ + TiCp(NMe2) → Ti(NMe2)⁺ + Cp + 2 e⁻ (X = NMe2, dimethylamido)", "note": "ωB97M-V is 0.35 eV from CCSD(T) for this value, so the main value is unsure. In B2GP-PLYP-D3(BJ), Ti(NMe2)⁺ slid away from the electronic state that it started in.", "ωB97M-V": 10.18, "PBE0-D3(BJ)": 10.15, "r²SCAN-D4": 10.06, "B2GP-PLYP-D3(BJ)": 10.34, "CCSD(T)": 10.54}, {"member": "e⁻ + TiCp(OH) → Ti(OH)⁺ + Cp + 2 e⁻ (X = OH, hydroxo)", "note": "ωB97M-V is 0.45 eV from CCSD(T) for this value, so the main value is unsure. In PBE0-D3(BJ) and r²SCAN-D4, Ti(OH)⁺ slid away from the electronic state that it started in.", "ωB97M-V": 10.87, "PBE0-D3(BJ)": 10.88, "r²SCAN-D4": 10.82, "B2GP-PLYP-D3(BJ)": 11.1, "CCSD(T)": 11.33}, {"member": "e⁻ + TiCp(OMe) → Ti(OMe)⁺ + Cp + 2 e⁻ (X = OMe, methoxo)", "ωB97M-V": 10.62, "PBE0-D3(BJ)": 10.61, "r²SCAN-D4": 10.5, "B2GP-PLYP-D3(BJ)": 10.71, "CCSD(T)": 10.9}], "agreement": {"margin": 0.05, "all methods": {"on_each_member's_sign": {"agree": 10, "disagree": 0}, "on_each_pair's_order": {"agree": 40, "disagree": 2, "too_close_to_tell": 3}}, "PBE0-D3(BJ) against ωB97M-V": {"on_each_member's_sign": {"agree": 10, "disagree": 0}, "on_each_pair's_order": {"agree": 40, "disagree": 0, "too_close_to_tell": 5}, "mean_difference": 0.037, "mean_absolute_difference_as_percent_of_the_mean_size": 0.5, "mean_absolute_difference_in_changes_between_members_as_percent_of_their_mean_size": 11.7}, "r²SCAN-D4 against ωB97M-V": {"on_each_member's_sign": {"agree": 10, "disagree": 0}, "on_each_pair's_order": {"agree": 40, "disagree": 1, "too_close_to_tell": 4}, "mean_difference": 0.025, "mean_absolute_difference_as_percent_of_the_mean_size": 1.0, "mean_absolute_difference_in_changes_between_members_as_percent_of_their_mean_size": 24.6}, "B2GP-PLYP-D3(BJ) against ωB97M-V": {"on_each_member's_sign": {"agree": 10, "disagree": 0}, "on_each_pair's_order": {"agree": 40, "disagree": 0, "too_close_to_tell": 5}, "mean_difference": 0.163, "mean_absolute_difference_as_percent_of_the_mean_size": 1.5, "mean_absolute_difference_in_changes_between_members_as_percent_of_their_mean_size": 7.5}, "CCSD(T) against ωB97M-V": {"on_each_member's_sign": {"agree": 9, "disagree": 0}, "on_each_pair's_order": {"agree": 31, "disagree": 1, "too_close_to_tell": 4}, "mean_difference": 0.391, "mean_absolute_difference_as_percent_of_the_mean_size": 3.6, "mean_absolute_difference_in_changes_between_members_as_percent_of_their_mean_size": 11.2}}}, {"quantity": "the threshold at 0 K of dissociative attachment, with the electron on what remains, in eV", "methods_and_checks": ["A threshold is the least energy that an electron has to bring for the parts at rest, with no barrier or resonance calculated, and a negative one means that the step gives out energy. Single points in PySCF, in a triple-zeta basis with diffuse functions (quadruple zeta for CCSD(T)), on ωB97X-D3(BJ) structures, with a shared spin–orbit shift and, unless the value is vertical, zero-point energy. A member may never have been made. Each ion has the lowest form that any start reached. Other isomers weren't searched for, and may lie lower. Thresholds of attachment aren't checked against measurements."], "members": [{"member": "e⁻ + TiCp2 → TiCp⁻ + Cp (X = Cp)", "note": "The methods disagree on the spin of TiCp⁻: the quintet is lower in PBE0-D3(BJ) and r²SCAN-D4, by up to 0.15 eV. The relaxed TiCp⁻ is taken as the triplet in every method. In r²SCAN-D4, TiCp⁻ slid away from the electronic state that it started in.", "ωB97M-V": 4.33, "PBE0-D3(BJ)": 4.4, "r²SCAN-D4": 4.3, "B2GP-PLYP-D3(BJ)": 4.46}, {"member": "e⁻ + TiCpH → TiH⁻ + Cp (X = H)", "ωB97M-V": 3.7, "PBE0-D3(BJ)": 3.7, "r²SCAN-D4": 3.62, "B2GP-PLYP-D3(BJ)": 3.87, "CCSD(T)": 3.86}, {"member": "e⁻ + TiCpMe → TiMe⁻ + Cp (X = Me)", "ωB97M-V": 3.58, "PBE0-D3(BJ)": 3.62, "r²SCAN-D4": 3.56, "B2GP-PLYP-D3(BJ)": 3.75, "CCSD(T)": 3.76}, {"member": "e⁻ + TiCpF → TiF⁻ + Cp (X = F)", "ωB97M-V": 3.43, "PBE0-D3(BJ)": 3.53, "r²SCAN-D4": 3.56, "B2GP-PLYP-D3(BJ)": 3.62, "CCSD(T)": 3.61}, {"member": "e⁻ + TiCpCl → TiCl⁻ + Cp (X = Cl)", "ωB97M-V": 3.43, "PBE0-D3(BJ)": 3.55, "r²SCAN-D4": 3.56, "B2GP-PLYP-D3(BJ)": 3.58, "CCSD(T)": 3.6}, {"member": "e⁻ + TiCpBr → TiBr⁻ + Cp (X = Br)", "ωB97M-V": 3.4, "PBE0-D3(BJ)": 3.52, "r²SCAN-D4": 3.52, "B2GP-PLYP-D3(BJ)": 3.54, "CCSD(T)": 3.56}, {"member": "e⁻ + TiCp(NH2) → Ti(NH2)⁻ + Cp (X = NH2, amido)", "ωB97M-V": 3.66, "PBE0-D3(BJ)": 3.74, "r²SCAN-D4": 3.77, "B2GP-PLYP-D3(BJ)": 3.84, "CCSD(T)": 3.83}, {"member": "e⁻ + TiCp(NMe2) → Ti(NMe2)⁻ + Cp (X = NMe2, dimethylamido)", "ωB97M-V": 3.6, "PBE0-D3(BJ)": 3.69, "r²SCAN-D4": 3.72, "B2GP-PLYP-D3(BJ)": 3.77, "CCSD(T)": 3.76}, {"member": "e⁻ + TiCp(OH) → Ti(OH)⁻ + Cp (X = OH, hydroxo)", "ωB97M-V": 3.73, "PBE0-D3(BJ)": 3.8, "r²SCAN-D4": 3.81, "B2GP-PLYP-D3(BJ)": 3.93, "CCSD(T)": 3.94}, {"member": "e⁻ + TiCp(OMe) → Ti(OMe)⁻ + Cp (X = OMe, methoxo)", "ωB97M-V": 3.8, "PBE0-D3(BJ)": 3.89, "r²SCAN-D4": 3.9, "B2GP-PLYP-D3(BJ)": 4.03, "CCSD(T)": 4.02}], "agreement": {"margin": 0.05, "all methods": {"on_each_member's_sign": {"agree": 10, "disagree": 0}, "on_each_pair's_order": {"agree": 33, "disagree": 1, "too_close_to_tell": 11}}, "PBE0-D3(BJ) against ωB97M-V": {"on_each_member's_sign": {"agree": 10, "disagree": 0}, "on_each_pair's_order": {"agree": 37, "disagree": 0, "too_close_to_tell": 8}, "mean_difference": 0.078, "mean_absolute_difference_as_percent_of_the_mean_size": 2.1, "mean_absolute_difference_in_changes_between_members_as_percent_of_their_mean_size": 14.4}, "r²SCAN-D4 against ωB97M-V": {"on_each_member's_sign": {"agree": 10, "disagree": 0}, "on_each_pair's_order": {"agree": 33, "disagree": 1, "too_close_to_tell": 11}, "mean_difference": 0.066, "mean_absolute_difference_as_percent_of_the_mean_size": 2.5, "mean_absolute_difference_in_changes_between_members_as_percent_of_their_mean_size": 29.8}, "B2GP-PLYP-D3(BJ) against ωB97M-V": {"on_each_member's_sign": {"agree": 10, "disagree": 0}, "on_each_pair's_order": {"agree": 39, "disagree": 0, "too_close_to_tell": 6}, "mean_difference": 0.173, "mean_absolute_difference_as_percent_of_the_mean_size": 4.7, "mean_absolute_difference_in_changes_between_members_as_percent_of_their_mean_size": 12.0}, "CCSD(T) against ωB97M-V": {"on_each_member's_sign": {"agree": 9, "disagree": 0}, "on_each_pair's_order": {"agree": 30, "disagree": 0, "too_close_to_tell": 6}, "mean_difference": 0.179, "mean_absolute_difference_as_percent_of_the_mean_size": 5.0, "mean_absolute_difference_in_changes_between_members_as_percent_of_their_mean_size": 14.1}}}]}